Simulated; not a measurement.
{"formula": "Ca2AgAuSb2", "space_group": "Pm", "property": "plasma frequency and Fermi velocity", "method": {"name": "r²SCAN+rVV10", "program": "The DFT code and BoltzTraP2 26.3.1", "known_error": "In our tests on 28 metals, its plasma frequencies missed the measured ones by 13% in the median and were mostly too high, most of all in the magnets Fe and FeSn, at 1.7 and 2.6 times the measured."}, "caution": "Some of these results are doubtful; see the notes after them.", "values": {"plasma_frequency_eV": null, "rms_fermi_velocity_1e5_m_per_s": null, "resistivity_times_mean_free_path_1e-16_ohm_m2": null}, "structure": {"cell": {"a": 8.261, "b": 4.768, "c": 15.818, "beta": 100.03}, "sites": [["Ca", "1a", 0, 0, 0], ["Ca", "1a", 0.2485, 0, 0.7498], ["Ca", "1a", 0.4979, 0, 0.4986], ["Ca", "1a", 0.7486, 0, 0.2493], ["Ca", "1b", 0.246, 0.5, 0.2484], ["Ca", "1b", 0.4951, 0.5, 0.9969], ["Ca", "1b", 0.7462, 0.5, 0.7486], ["Ca", "1b", 0.9968, 0.5, 0.4995], ["Ag", "1a", 0.4346, 0, 0.3109], ["Ag", "1a", 0.6842, 0, 0.0609], ["Ag", "1a", 0.9349, 0, 0.8116], ["Ag", "1b", 0.9352, 0.5, 0.312], ["Au", "1a", 0.1867, 0, 0.5631], ["Au", "1b", 0.1866, 0.5, 0.0615], ["Au", "1b", 0.4344, 0.5, 0.8096], ["Au", "1b", 0.6839, 0.5, 0.5624], ["Sb", "1a", 0.1227, 0, 0.3744], ["Sb", "1a", 0.373, 0, 0.1238], ["Sb", "1a", 0.6225, 0, 0.8735], ["Sb", "1a", 0.8726, 0, 0.6239], ["Sb", "1b", 0.1221, 0.5, 0.8739], ["Sb", "1b", 0.3721, 0.5, 0.6237], ["Sb", "1b", 0.6221, 0.5, 0.3736], ["Sb", "1b", 0.8719, 0.5, 0.1237]], "relaxed_in": "r²SCAN+rVV10", "starting_structure": "a calculated one from the Open Quantum Materials Database"}, "ground_state": {"method": "r²SCAN+rVV10", "program": "dft", "energy_above_hull_meV_per_atom": 43, "magnetic_order": "none"}, "notes_on_the_results": {"notes": ["BoltzTraP2 interpolated the bands from 5222 irreducible k-points. The sums over the Fermi surface are at 300 K, without spin–orbit coupling. The plasma frequency is Drude's, unscreened. All electrons are taken to have one mean free path λ, which isn't calculated. Correlations that make electrons heavier are left out. The figures below failed a check, so they are only a guide, and aren't given as values.", "The plasma frequency is 0.22 eV at 21° from the normal to the bc plane, 0.21 along b and 0.20 at 5° from [10−1], with a root mean square of 0.21. The root-mean-square velocity is 2.48 × 10⁵ m/s. On their own k-mesh, these sums have 0.007 states per eV and atom at the Fermi level.", "The resistivity times λ is 2700 × 10⁻¹⁶ Ω m² at 22° from the normal to the bc plane, 3200 along b and 3300 at 4° from [10−1], with a harmonic mean of 3000. A product of over 999 isn't given as a value, since it is only rough, and the k-mesh's noise can make it far too low.", "With under 0.02 states per eV and atom at the Fermi level the sums are unsure, since the k-meshes may miss or misjudge such small pockets of carriers. The valence and conduction bands overlap by next to nothing, if at all, so the number of carriers depends strongly on the temperature.", "The remaining notes are on the crystal's structure and ground state.", "The ground state's bands, in r²SCAN+rVV10, touch or overlap only slightly, and that functional can close a real gap."]}, "run_times": {"this_property": ["r²SCAN+rVV10 single point with band energies, 20 runs (24 atoms, 64 k-points): from 53 s (bands at 44 k-points) to 5.1 min (bands at 320 k-points) on 16 vCPUs (AMD EPYC), summing to 75 min.", "BoltzTraP2, band interpolation and Boltzmann transport, 5 runs (24 atoms): from 2 s (7 bands, 44 irreducible k-points) to 19 s (7 bands, 1,925 irreducible k-points) on 4 vCPUs (AMD EPYC), summing to 30 s.", "BoltzTraP2, band interpolation and Boltzmann transport (24 atoms, 7 bands, 5,222 irreducible k-points): 3.4 min on 32 vCPUs (AMD EPYC).", "Together these used 22 vCPU-hours."]}}